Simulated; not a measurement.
{"formula": "RbCa2Cl5", "space_group": "Immm", "property": "electric field gradients and quadrupole couplings", "method": {"name": "r²SCAN+rVV10", "program": "dft", "known_error": "In our tests on 74 crystals, 83 quadrupole couplings of various elements lay typically 10% from the measured ones, and within 25% four times in five, though small ones can be far off."}, "notes": ["The gradients are for atoms at rest. Vzz is the tensor's principal value of largest size. A coupling is the size of eQVzz/h, for the isotope's tabulated quadrupole moment Q (Stone, IAEA, INDC(NDS)-0833, 2021). A site's number counts its element's sites in the structure's order.", "The remaining notes are on the crystal's structure and ground state.", "The gap of a halide in r²SCAN+rVV10 is typically 25 to 35% too narrow, by our tests."], "caution": "Some of these results are doubtful; see the notes after them.", "structure": {"cell": {"a": 4.18, "b": 6.97, "c": 14.549}, "sites": [["Rb", "2a", 0, 0, 0], ["Ca", "4j", 0.5, 0, 0.3156], ["Cl", "2d", 0.5, 0, 0.5], ["Cl", "8l", 0, 0.2612, 0.3436]], "relaxed_in": "r²SCAN+rVV10", "starting_structure": "a calculated one from the Alexandria database"}, "values": {"sites": {"Rb": {"Vzz_1e21_V_per_m2": -3.06, "asymmetry": 0.55, "isotope": "87Rb", "quadrupole_coupling_size_MHz": 9.88, "highest_NQR_line_MHz": 5.19}, "Ca": {"Vzz_1e21_V_per_m2": -0.97, "asymmetry": 0.27, "isotope": "43Ca", "quadrupole_coupling_size_MHz": 0.952, "highest_NQR_line_MHz": 0.203}, "Cl1": {"Vzz_1e21_V_per_m2": 5.28, "asymmetry": 1.0, "isotope": "35Cl", "quadrupole_coupling_size_MHz": 10.4, "highest_NQR_line_MHz": 6.02}, "Cl2": {"Vzz_1e21_V_per_m2": -2.03, "asymmetry": 0.64, "Vzz_axis": "at 90° to its shortest bond (to Ca)", "isotope": "35Cl", "quadrupole_coupling_size_MHz": 4.01, "highest_NQR_line_MHz": 2.13}}}, "ground_state": {"method": "r²SCAN+rVV10", "program": "dft", "energy_above_hull_meV_per_atom": 20, "magnetic_order": "none"}, "notes_on_the_results": {"notes": ["By Löwdin's projections, Cl1's p orbital along the axis of Vzz holds 1.80 electrons, and the two across it 1.91 each on average; Cl2's p orbital along the axis of Vzz holds 1.88 electrons, and the two across it 1.85 each on average. These counts move charge from anions to cations, so they compare only between sites with like neighbours, and to about 0.03 electron. In our tests an imbalance of under 0.2 electron followed the gradient poorly.", "Where the asymmetry is near 1, Vzz's sign and axis say little."]}, "run_times": {"this_property": ["r²SCAN+rVV10 single point with electric field gradients (8 atoms, 192 k-points): 30 s on 4 vCPUs (Intel Xeon).", "r²SCAN+rVV10 single point (8 atoms, 192 k-points): 20 s on 4 vCPUs (Intel Xeon).", "Together these used 3.3 vCPU-minutes."]}}